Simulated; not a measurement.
{"material": "amorphous SiO₂/largely crystalline HfO₂ with an oxide layer of 50% Ga and 50% In, at 10.9×10¹⁴ cations/cm²", "family": "thinner and thicker dipole layers between amorphous silica and largely crystalline hafnia", "design": {"dopant": "In", "codopant": "Ga", "share": 50, "cations": 12}, "added_cations_1e14_per_cm2": {"Ga": 5.44, "In": 5.44}, "method": "Learned potentials made this structure. NEP89 quenched the two films, and PET-MAD relaxed them, and then, with every mass set to 25 u, melted the middle of the stack at 5000 K, held it at 3200 K for 4.5 ps, cooled it to 1400 K in 9 ps and then to 100 K, and relaxed it. r²SCAN at 500 eV (PAW, Γ point, dipole correction) then relaxed it for up to 12 steps, towards 0.12 eV/Å. Atoms tagged 0 stayed where the potentials put them, and those tagged 2 moved as one body. The undoped stacks' and crystalline oxides' values were calculated beforehand in the DFT code, with the same PAW files. A threshold shift is the vacuum step of a blank, which is the same stack with a layer of HfO₂, less this stack's. The blank's layer has as many cations as this one. What HSE06 adds to the blank is taken from a blank with eight. No cell was tested for whether bonds still join the silica to the hafnia.", "check_against_measurements": "At this dose the method failed its check. With La, Al and Y, mean shifts from the blank were 0.37 V off, where predicting no shift gives 0.29, though the three came out in the measured order. From the stack with no layer, which wasn't the check's zero, they were 0.20 V off. The measured values were interpolated or scaled from other doses, and the other elements and quantities are unchecked at this one. No measured shift was compared for Ga. No measured shift was compared for In.", "limits": "There is no silicon channel, gate metal or fixed charge, and the layer was put at the interface by hand. The potentials have no explicit long-range electrostatics. PET-MAD's energies favour large dipoles more than r²SCAN's do, so it probably exaggerates differences between layers. The slab's free faces can set its gap. The melt's height is fixed by an assumed volume for each oxide, which the added thickness mostly repeats.", "note": "This is one small glass. Its step scatters from glass to glass by 0.6 to 1.2 V, depending on the layer, so only the mean of many is a prediction. A state's shares are as the DFT code divides it among the atoms, and another division would give other shares.", "zero_of_the_shifts": "The blank only adds HfO₂ to HfO₂, which should shift nothing, yet its vacuum step lies 0.41 ± 0.05 V from that of the stack with no layer, for an unknown cause. So the zero of these shifts is unsure by about that much, and those from the blank were mostly more negative than the measured ones. This layer's mean shift is negative from the blank and positive from the stack with no layer, so the calculation doesn't show which way it moves a threshold.", "threshold_shift_of_all_cells_V": {"mean": -0.045, "standard_error": 0.074, "cells": 126, "mean_from_the_stack_with_no_layer": 0.359}, "r2SCAN": {"vacuum_step_hafnia_less_silica_eV": -2.014, "slab_gap_eV": 2.812, "highest_filled_state_shares": {"Si": 0.03, "O": 0.95, "Hf": 0.0, "Ga": 0.0, "In": 0.02}, "lowest_empty_state_shares": {"Si": 0.02, "O": 0.53, "Hf": 0.03, "Ga": 0.08, "In": 0.34}, "threshold_shift_V": 0.491, "largest_force_left_eV_per_angstrom": 0.12, "dopants": {"Ga": {"effective_coordination_number": 3.82, "oxygen_bond_angstrom": 1.846, "share_of_its_oxygens_on_Si": 0.33, "share_of_its_oxygens_on_Hf": 0.39}, "In": {"effective_coordination_number": 4.56, "oxygen_bond_angstrom": 2.107, "share_of_its_oxygens_on_Si": 0.52, "share_of_its_oxygens_on_Hf": 0.35}}, "Si_O_Si_bridges": 41, "oxygens_on_one_Si": 14, "O_O_bonds": 0}, "structure_from_the_learned_potentials": {"cell_angstrom": [10.5, 10.5, 30.0], "elements": "Si O O O O O O O O O Si Si O Si O O O O O Si O O Si Si Si O O Si O O O O O Si Si Si Si O O O Si O Si O O Si O Si O O O O O O O Si Si O O Si O Si Si O O Si O O O O O Si Hf Hf O Hf Hf O O O Hf O Hf O O O O O O O O O O O Hf Hf O O O O O O O O O O O Hf O O O Hf O Hf Hf O Hf O O Hf O Hf Hf O O Hf O O Hf O O Hf Hf O Hf O O O Hf O Hf O O Hf O Ga In Ga Ga O O In Ga O O O O Ga O In In In O O O In O O O O O O O Ga", "tags": "010010000000111110100001100110100011110101010110101010110010011000011110111212122212222222211122112221121221121212111212122211122111212111121221111111111111111111111111111111", "positions_angstrom": [[1.001, 0.464, 6.305], [0.783, 9.424, 10.153], [0.733, 9.462, 5.679], [10.414, 1.648, 5.964], [2.22, 8.732, 12.359], [9.079, 9.995, 8.643], [3.467, 5.588, 7.518], [7.79, 6.24, 5.317], [2.524, 7.428, 5.692], [0.857, 7.606, 7.63], [3.625, 1.691, 6.769], [9.263, 5.832, 5.9], [9.107, 2.127, 12.388], [4.45, 7.992, 10.478], [6.618, 1.246, 12.503], [6.975, 3.806, 12.489], [7.502, 6.951, 12.0], [1.061, 4.887, 7.867], [0.549, 0.273, 12.392], [0.24, 6.236, 8.26], [2.949, 3.075, 7.256], [9.174, 3.035, 7.997], [0.988, 7.881, 6.028], [5.409, 4.248, 12.745], [0.44, 6.296, 15.945], [4.939, 6.402, 5.369], [7.831, 2.153, 5.939], [0.047, 1.649, 11.723], [0.136, 6.352, 9.848], [4.55, 7.909, 7.449], [4.801, 1.306, 10.55], [6.599, 3.22, 7.997], [0.977, 0.293, 7.911], [2.572, 4.368, 8.13], [7.636, 2.456, 11.855], [0.047, 0.006, 9.204], [3.377, 5.39, 10.974], [7.383, 9.191, 10.57], [10.41, 6.859, 5.308], [5.159, 8.282, 11.918], [3.802, 6.824, 6.484], [7.644, 2.358, 10.254], [9.294, 2.764, 6.373], [7.942, 4.806, 9.648], [5.089, 1.95, 6.101], [6.782, 8.393, 11.858], [2.888, 4.388, 9.76], [7.906, 3.385, 8.974], [1.067, 2.844, 12.005], [3.947, 0.714, 8.002], [4.313, 0.206, 13.01], [9.305, 6.053, 7.524], [10.354, 1.348, 10.123], [6.349, 5.993, 7.479], [3.249, 6.934, 10.444], [4.912, 1.378, 12.166], [7.565, 9.588, 8.973], [6.233, 4.165, 5.542], [10.076, 8.304, 12.148], [6.339, 5.727, 5.873], [6.504, 0.295, 8.747], [4.911, 0.326, 9.236], [0.805, 9.266, 11.788], [2.498, 0.951, 5.857], [7.126, 8.416, 7.954], [6.422, 2.822, 6.41], [9.533, 4.225, 5.648], [2.632, 5.374, 12.433], [5.673, 7.185, 9.744], [4.558, 2.848, 12.732], [4.283, 9.41, 9.743], [5.906, 7.376, 8.184], [0.05, 10.477, 19.261], [8.69, 3.048, 20.603], [9.361, 1.446, 19.739], [8.806, 7.011, 24.264], [5.311, 8.007, 20.558], [1.803, 8.265, 22.679], [3.534, 9.406, 20.949], [1.806, 0.29, 22.874], [3.555, 9.677, 23.163], [5.305, 8.265, 22.681], [6.975, 5.5, 19.202], [0.059, 5.861, 24.687], [3.555, 3.054, 24.634], [8.806, 5.538, 22.878], [0.056, 8.301, 24.636], [5.304, 3.015, 22.678], [7.052, 3.053, 24.634], [7.055, 8.304, 24.639], [3.557, 0.614, 24.688], [3.963, 5.561, 16.661], [3.615, 4.216, 20.952], [8.541, 6.895, 18.686], [3.556, 4.426, 23.163], [0.056, 9.676, 23.166], [5.216, 1.45, 18.646], [4.025, 8.168, 14.816], [0.056, 3.053, 24.632], [7.055, 0.614, 24.692], [1.806, 3.016, 22.678], [7.074, 9.395, 21.086], [0.118, 3.864, 20.963], [3.556, 5.863, 24.69], [3.581, 6.862, 20.743], [8.805, 8.265, 22.681], [5.308, 0.29, 22.874], [1.734, 9.401, 16.642], [6.942, 4.239, 21.002], [5.304, 5.54, 22.875], [2.026, 4.087, 18.942], [7.055, 9.676, 23.168], [10.379, 10.116, 17.195], [1.807, 7.01, 24.261], [5.282, 2.892, 20.453], [5.426, 9.48, 19.129], [7.064, 0.189, 19.452], [8.805, 0.289, 22.879], [7.558, 0.844, 17.566], [5.306, 1.761, 24.262], [7.062, 6.865, 20.763], [8.805, 1.762, 24.263], [5.305, 7.011, 24.264], [7.054, 5.864, 24.688], [5.781, 0.279, 15.49], [3.554, 0.124, 19.303], [1.664, 1.268, 19.323], [0.056, 0.614, 24.688], [1.807, 1.763, 24.261], [1.907, 6.636, 18.907], [0.085, 9.408, 20.995], [1.804, 7.903, 20.507], [7.054, 4.427, 23.163], [3.692, 1.657, 20.701], [0.057, 4.427, 23.162], [3.606, 9.924, 17.29], [8.694, 4.321, 19.104], [1.455, 7.51, 16.264], [8.767, 7.99, 20.526], [1.808, 5.541, 22.871], [3.588, 5.536, 19.076], [3.552, 8.304, 24.633], [8.805, 3.015, 22.679], [1.988, 2.912, 20.509], [6.966, 1.742, 20.68], [8.596, 10.205, 16.537], [0.805, 4.594, 12.906], [7.056, 0.184, 14.121], [5.961, 1.587, 16.882], [4.916, 5.07, 11.432], [8.703, 9.46, 19.118], [3.335, 6.183, 14.7], [5.536, 4.744, 16.151], [10.395, 5.344, 17.068], [1.993, 10.173, 14.939], [10.477, 6.855, 20.614], [5.294, 6.781, 18.902], [3.147, 9.515, 13.706], [5.879, 3.032, 15.904], [0.152, 5.325, 19.09], [8.934, 7.472, 13.54], [8.949, 5.985, 10.86], [9.543, 5.53, 12.802], [8.68, 0.291, 14.854], [9.469, 7.049, 15.489], [5.242, 8.966, 16.377], [1.282, 5.53, 14.758], [6.961, 5.618, 16.967], [7.24, 9.019, 13.303], [5.33, 4.206, 18.913], [5.164, 5.101, 14.142], [7.363, 8.628, 16.509], [1.802, 9.282, 18.95], [8.161, 6.994, 16.893]]}, "structure_after_r2SCAN": {"cell_angstrom": [10.5, 10.5, 30.0], "elements": "Si O O O O O O O O O Si Si O Si O O O O O Si O O Si Si Si O O Si O O O O O Si Si Si Si O O O Si O Si O O Si O Si O O O O O O O Si Si O O Si O Si Si O O Si O O O O O Si Hf Hf O Hf Hf O O O Hf O Hf O O O O O O O O O O O Hf Hf O O O O O O O O O O O Hf O O O Hf O Hf Hf O Hf O O Hf O Hf Hf O O Hf O O Hf O O Hf Hf O Hf O O O Hf O Hf O O Hf O Ga In Ga Ga O O In Ga O O O O Ga O In In In O O O In O O O O O O O Ga", "tags": "010010000000111110100001100110100011110101010110101010110010011000011110111212122212222222211122112221121221121212111212122211122111212111121221111111111111111111111111111111", "positions_angstrom": [[1.001, 0.464, 6.305], [0.79, 9.352, 10.084], [0.733, 9.462, 5.679], [10.414, 1.648, 5.964], [2.336, 8.664, 12.174], [9.079, 9.995, 8.643], [3.467, 5.588, 7.518], [7.79, 6.24, 5.317], [2.524, 7.428, 5.692], [0.857, 7.606, 7.63], [3.625, 1.691, 6.769], [9.263, 5.832, 5.9], [9.187, 2.079, 12.368], [4.432, 7.979, 10.46], [6.7, 1.203, 12.426], [7.068, 3.764, 12.421], [7.503, 6.859, 11.945], [1.061, 4.887, 7.867], [0.532, 0.117, 12.36], [0.24, 6.236, 8.26], [2.949, 3.075, 7.256], [9.174, 3.035, 7.997], [0.988, 7.881, 6.028], [5.506, 4.199, 12.637], [0.572, 6.084, 15.762], [4.939, 6.402, 5.369], [7.831, 2.153, 5.939], [0.118, 1.535, 11.727], [0.166, 6.337, 9.846], [4.55, 7.909, 7.449], [4.824, 1.324, 10.513], [6.599, 3.22, 7.997], [0.977, 0.293, 7.911], [2.572, 4.368, 8.13], [7.731, 2.413, 11.809], [0.055, -0.028, 9.188], [3.444, 5.34, 10.909], [7.394, 9.158, 10.56], [10.41, 6.859, 5.308], [5.155, 8.217, 11.908], [3.802, 6.824, 6.484], [7.722, 2.314, 10.216], [9.294, 2.764, 6.373], [7.897, 4.804, 9.647], [5.089, 1.95, 6.101], [6.782, 8.299, 11.803], [2.903, 4.328, 9.744], [7.906, 3.385, 8.974], [1.201, 2.666, 12.04], [3.947, 0.714, 8.002], [4.409, 0.155, 12.943], [9.305, 6.053, 7.524], [10.402, 1.295, 10.126], [6.349, 5.993, 7.479], [3.281, 6.87, 10.366], [4.987, 1.345, 12.118], [7.565, 9.588, 8.973], [6.233, 4.165, 5.542], [10.186, 8.133, 12.089], [6.339, 5.727, 5.873], [6.504, 0.295, 8.747], [4.916, 0.323, 9.222], [0.863, 9.152, 11.704], [2.498, 0.951, 5.857], [7.126, 8.416, 7.954], [6.422, 2.822, 6.41], [9.533, 4.225, 5.648], [2.708, 5.312, 12.365], [5.688, 7.198, 9.746], [4.648, 2.811, 12.693], [4.293, 9.413, 9.758], [5.906, 7.376, 8.184], [0.227, 10.201, 19.011], [8.858, 2.762, 20.335], [9.543, 1.155, 19.511], [8.99, 6.705, 23.989], [5.489, 7.732, 20.28], [1.987, 7.959, 22.404], [3.731, 9.126, 20.678], [1.99, -0.016, 22.599], [3.739, 9.371, 22.888], [5.489, 7.959, 22.406], [7.154, 5.228, 18.948], [0.243, 5.555, 24.412], [3.739, 2.748, 24.359], [8.99, 5.232, 22.602], [0.24, 7.995, 24.361], [5.488, 2.708, 22.403], [7.236, 2.747, 24.358], [7.239, 7.997, 24.364], [3.741, 0.308, 24.413], [4.086, 5.329, 16.511], [3.797, 3.931, 20.681], [8.709, 6.635, 18.459], [3.74, 4.12, 22.888], [0.24, 9.37, 22.89], [5.39, 1.209, 18.421], [4.126, 8.025, 14.693], [0.24, 2.747, 24.357], [7.239, 0.308, 24.417], [1.99, 2.71, 22.403], [7.248, 9.114, 20.807], [0.296, 3.589, 20.694], [3.74, 5.557, 24.415], [3.762, 6.589, 20.458], [8.989, 7.959, 22.406], [5.492, -0.016, 22.598], [1.906, 9.182, 16.406], [7.115, 3.957, 20.73], [5.488, 5.234, 22.599], [2.214, 3.8, 18.672], [7.239, 9.37, 22.892], [10.554, 9.883, 16.95], [1.991, 6.704, 23.986], [5.458, 2.623, 20.185], [5.613, 9.206, 18.821], [7.25, -0.082, 19.194], [8.989, -0.017, 22.603], [7.752, 0.658, 17.344], [5.49, 1.455, 23.986], [7.237, 6.582, 20.515], [8.989, 1.455, 23.988], [5.489, 6.705, 23.988], [7.238, 5.558, 24.412], [5.924, 0.129, 15.335], [3.711, -0.128, 19.063], [1.838, 0.992, 19.08], [0.24, 0.308, 24.413], [1.991, 1.457, 23.986], [2.073, 6.362, 18.642], [0.26, 9.117, 20.73], [1.983, 7.618, 20.238], [7.238, 4.121, 22.888], [3.869, 1.384, 20.452], [0.241, 4.12, 22.887], [3.753, 9.764, 17.043], [8.858, 4.034, 18.836], [1.636, 7.28, 16.024], [8.944, 7.712, 20.264], [1.992, 5.235, 22.596], [3.763, 5.274, 18.767], [3.736, 7.998, 24.358], [8.989, 2.709, 22.404], [2.175, 2.637, 20.241], [7.146, 1.467, 20.417], [8.791, 10.034, 16.305], [0.862, 4.482, 12.761], [7.185, 0.11, 13.974], [6.143, 1.435, 16.689], [4.989, 5.009, 11.332], [8.883, 9.186, 18.846], [3.409, 6.042, 14.578], [5.68, 4.568, 15.943], [10.528, 5.13, 16.874], [2.084, 10.008, 14.731], [10.655, 6.57, 20.357], [5.484, 6.524, 18.639], [3.293, 9.373, 13.542], [6.089, 2.87, 15.692], [0.33, 5.022, 18.863], [8.962, 7.398, 13.461], [8.982, 5.935, 10.826], [9.601, 5.439, 12.745], [8.837, 0.177, 14.646], [9.637, 6.897, 15.342], [5.425, 8.804, 16.206], [1.406, 5.267, 14.623], [7.119, 5.431, 16.725], [7.284, 8.916, 13.236], [5.518, 3.938, 18.636], [5.28, 5.05, 14.028], [7.543, 8.449, 16.275], [1.98, 9.008, 18.691], [8.307, 6.812, 16.692]]}, "run_times": ["melt and quench of 2 cells with the learned potential PET-MAD, 64 runs (174 atoms): 2,272 to 5,808 s each on 4 vCPUs (AMD EPYC, Intel Xeon).", "r²SCAN relaxation, 127 runs (174 atoms): 98 to 1,355 s each on 16 vCPUs (AMD EPYC, Intel Xeon).", "HSE06 single point, 4 runs (174 atoms): 565 to 763 s each on 16 vCPUs (AMD EPYC)."]}